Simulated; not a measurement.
{"material": "amorphous SiO₂/largely crystalline HfO₂ with an oxide layer of 75% Ge and 25% B", "family": "dipole layers between amorphous silica and largely crystalline hafnia", "design": {"dopant": "Ge", "codopant": "B", "share": 25}, "added_cations_1e14_per_cm2": {"B": 1.81, "Ge": 5.44}, "method": "Learned potentials made this structure. NEP89 quenched the two films, and PET-MAD relaxed them, and then, with every mass set to 25 u, melted the middle of the stack at 5000 K, held it at 3200 K for 4.5 ps, cooled it to 1400 K in 9 ps and then to 100 K, and relaxed it. r²SCAN at 500 eV (PAW, Γ point, dipole correction) then relaxed it for up to 12 steps, towards 0.12 eV/Å. Atoms tagged 0 stayed where the potentials put them, and those tagged 2 moved as one body. The undoped stacks' and crystalline oxides' values were calculated beforehand in the DFT code, with the same PAW files. A threshold shift is the vacuum step of a blank, which is the same stack with a layer of HfO₂, less this stack's.", "check_against_measurements": "This method missed its check: for six elements, differences between mean shifts were 0.32 V off, where 0.25 was allowed and predicting no change gives 0.44. That supports a large change's direction, and not its size. The other quantities are unchecked. No measured shift was compared for B. No measured shift was compared for Ge.", "limits": "There is no silicon channel, gate metal or fixed charge, and the layer was put at the interface by hand. The potentials have no explicit long-range electrostatics. PET-MAD's energies favour large dipoles more than r²SCAN's do, so it probably exaggerates differences between layers. The slab's free faces can set its gap. The melt's height is fixed by an assumed volume for each oxide, which the added thickness mostly repeats.", "note": "This is one small glass. Its step scatters from glass to glass by 0.6 to 1.2 V, depending on the layer, so only the mean of many is a prediction. A state's shares are as the DFT code divides it among the atoms, and another division would give other shares.", "zero_of_the_shifts": "The blank only adds HfO₂ to HfO₂, which should shift nothing, yet its vacuum step lies 0.26 ± 0.05 V from that of the stack with no layer, for an unknown cause. So the zero of these shifts is unsure by about that much, and those from the blank were mostly more negative than the measured ones. This layer's mean shift is negative from the blank and positive from the stack with no layer, so the calculation doesn't show which way it moves a threshold.", "threshold_shift_of_all_cells_V": {"mean": -0.161, "standard_error": 0.087, "cells": 124, "mean_from_the_stack_with_no_layer": 0.099}, "r2SCAN": {"vacuum_step_hafnia_less_silica_eV": -1.064, "slab_gap_eV": 3.262, "highest_filled_state_shares": {"Si": 0.0, "O": 0.94, "Hf": 0.06, "B": 0.0, "Ge": 0.0}, "lowest_empty_state_shares": {"Si": 0.02, "O": 0.58, "Hf": 0.05, "B": 0.01, "Ge": 0.34}, "threshold_shift_V": -0.476, "largest_force_left_eV_per_angstrom": 0.523, "dopants": {"B": {"effective_coordination_number": 2.88, "oxygen_bond_angstrom": 1.369, "share_of_its_oxygens_on_Si": 0.17, "share_of_its_oxygens_on_Hf": 0.5}, "Ge": {"effective_coordination_number": 4.18, "oxygen_bond_angstrom": 1.782, "share_of_its_oxygens_on_Si": 0.14, "share_of_its_oxygens_on_Hf": 0.67}}, "Si_O_Si_bridges": 44, "oxygens_on_one_Si": 8, "O_O_bonds": 0}, "structure_from_the_learned_potentials": {"cell_angstrom": [10.5, 10.5, 30.0], "elements": "Si O Si O O O O Si Si Si O Si Si O O O O O Si O O O Si Si O O Si O O Si Si O Si O O O O O Si O O Si O O O O O Si Si O O O O Si Si O O O O O O Si Si O O O O Si O Si O O O Hf Hf O Hf Hf O Hf Hf O O O O O O O O O Hf Hf Hf O O O O O O O Hf Hf Hf Hf O O O O Hf O O O Hf O O Hf O O O O O Hf O O O O O Hf O O O O Hf O Hf Hf Hf Hf O O O O O Hf B O O O Ge O O Ge O O O O Ge Ge O Ge Ge O O O B O O", "tags": "11111001000011011001110101010110000100111000010100101100000111001011101122211121121121111122211112121112121211111212221211212212111211111211122111111111111111111111111", "positions_angstrom": [[6.359, 6.964, 9.924], [0.215, 9.487, 12.234], [1.894, 4.697, 11.036], [3.866, 1.934, 12.819], [7.235, 0.394, 10.164], [4.228, 0.771, 6.363], [3.615, 0.023, 8.718], [10.005, 6.248, 10.415], [8.544, 1.323, 6.479], [1.654, 8.799, 6.983], [7.317, 7.693, 6.46], [6.32, 3.353, 6.515], [7.59, 4.666, 11.256], [7.132, 3.387, 10.378], [10.498, 6.438, 8.904], [6.561, 5.949, 11.174], [8.94, 5.07, 10.49], [3.289, 8.769, 6.814], [4.272, 9.977, 7.333], [6.657, 8.435, 10.412], [3.076, 3.543, 14.898], [0.411, 3.11, 14.732], [1.027, 1.058, 6.194], [5.81, 3.047, 9.533], [3.034, 5.487, 8.38], [4.892, 1.981, 10.348], [7.544, 6.204, 7.103], [9.389, 7.643, 10.942], [8.376, 9.32, 8.343], [5.082, 1.401, 11.856], [10.295, 1.746, 13.995], [3.107, 3.1, 7.489], [0.102, 6.146, 7.325], [7.594, 2.522, 5.931], [7.888, 10.376, 6.063], [0.32, 1.597, 12.445], [9.104, 5.886, 6.796], [1.35, 9.315, 8.525], [3.466, 3.42, 13.312], [9.788, 0.27, 10.234], [0.708, 5.738, 11.366], [2.081, 4.222, 8.025], [1.308, 1.248, 7.8], [0.946, 4.78, 7.017], [2.177, 1.953, 5.416], [2.224, 3.842, 12.377], [8.712, 1.345, 8.124], [6.78, 9.778, 11.256], [7.343, 9.203, 7.063], [6.665, 4.953, 6.523], [3.968, 7.216, 13.409], [1.139, 9.95, 5.936], [5.347, 10.282, 11.844], [4.037, 5.67, 9.573], [8.544, 0.18, 9.247], [5.803, 9.532, 7.455], [6.145, 2.661, 7.994], [0.892, 7.412, 6.675], [7.179, 6.339, 8.682], [7.769, 4.412, 12.82], [1.601, 3.881, 9.618], [0.415, 0.381, 11.384], [2.012, 0.276, 8.911], [4.918, 3.121, 5.678], [3.22, 5.623, 10.946], [10.025, 1.533, 5.834], [1.764, 0.587, 10.486], [9.353, 8.577, 12.263], [5.018, 4.426, 9.47], [3.613, 2.255, 6.189], [4.817, 7.054, 9.457], [8.011, 9.504, 12.297], [2.054, 9.617, 22.735], [9.06, 7.946, 23.865], [0.321, 5.509, 22.257], [0.295, 6.087, 20.183], [9.055, 2.615, 21.717], [1.538, 10.3, 16.112], [9.07, 4.52, 22.762], [3.903, 5.661, 18.362], [4.272, 8.753, 17.522], [7.311, 6.701, 23.993], [9.107, 0.042, 19.263], [7.443, 1.004, 21.41], [5.559, 1.553, 23.439], [0.22, 0.42, 14.808], [4.506, 1.802, 17.479], [5.856, 1.864, 15.386], [2.56, 8.531, 15.66], [5.515, 4.529, 18.031], [3.802, 0.218, 23.272], [7.303, 0.217, 23.284], [5.558, 7.954, 23.858], [5.164, 9.779, 18.988], [3.806, 3.584, 21.202], [7.426, 8.72, 20.106], [2.465, 9.537, 19.935], [3.813, 9.14, 24.575], [5.125, 9.735, 16.041], [9.061, 1.55, 23.455], [0.68, 0.04, 19.754], [3.79, 0.845, 19.303], [7.01, 0.078, 19.645], [3.821, 5.512, 22.255], [2.804, 7.38, 18.166], [2.06, 1.554, 23.437], [7.942, 4.333, 17.926], [2.05, 7.047, 22.058], [6.342, 2.811, 17.302], [3.824, 1.068, 21.436], [2.91, 10.306, 17.641], [3.384, 6.0, 20.239], [2.065, 2.625, 21.644], [5.571, 4.526, 22.752], [3.673, 5.801, 15.442], [0.3, 0.216, 23.282], [5.551, 7.046, 22.053], [3.811, 6.699, 23.996], [8.708, 1.903, 13.982], [0.306, 9.136, 24.584], [0.365, 0.658, 17.665], [6.942, 5.807, 16.915], [7.3, 9.138, 24.584], [5.61, 1.812, 19.74], [2.07, 4.524, 22.754], [0.311, 6.695, 24.002], [7.319, 3.54, 21.289], [7.326, 5.51, 22.255], [0.277, 3.672, 21.153], [7.414, 1.126, 17.869], [1.998, 1.735, 19.723], [5.56, 9.618, 22.723], [7.116, 2.965, 14.009], [0.196, 4.547, 17.54], [9.486, 4.59, 19.161], [9.038, 7.679, 20.072], [5.538, 2.628, 21.675], [2.057, 7.949, 23.864], [9.321, 2.585, 19.426], [2.865, 4.415, 17.144], [0.222, 1.102, 21.445], [9.064, 7.042, 22.057], [9.054, 9.613, 22.738], [1.813, 7.607, 20.024], [3.144, 4.493, 15.854], [4.853, 4.4, 13.288], [8.596, 6.978, 17.708], [6.375, 6.552, 14.992], [10.06, 6.732, 14.779], [5.37, 6.993, 17.632], [0.005, 8.098, 18.439], [5.064, 5.972, 14.086], [0.196, 8.779, 20.739], [9.256, 7.582, 13.535], [10.218, 7.878, 16.11], [2.921, 0.865, 15.208], [2.687, 7.189, 14.618], [9.222, 1.408, 18.017], [6.387, 1.983, 12.537], [4.505, 0.867, 15.924], [10.056, 3.839, 16.089], [1.207, 6.364, 14.266], [8.142, 5.782, 20.218], [9.049, 2.461, 16.558], [9.78, 7.626, 17.396], [9.228, 5.287, 15.343], [6.692, 4.118, 15.744]]}, "structure_after_r2SCAN": {"cell_angstrom": [10.5, 10.5, 30.0], "elements": "Si O Si O O O O Si Si Si O Si Si O O O O O Si O O O Si Si O O Si O O Si Si O Si O O O O O Si O O Si O O O O O Si Si O O O O Si Si O O O O O O Si Si O O O O Si O Si O O O Hf Hf O Hf Hf O Hf Hf O O O O O O O O O Hf Hf Hf O O O O O O O Hf Hf Hf Hf O O O O Hf O O O Hf O O Hf O O O O O Hf O O O O O Hf O O O O Hf O Hf Hf Hf Hf O O O O O Hf B O O O Ge O O Ge O O O O Ge Ge O Ge Ge O O O B O O", "tags": "11111001000011011001110101010110000100111000010100101100000111001011101122211121121121111122211112121112121211111212221211212212111211111211122111111111111111111111111", "positions_angstrom": [[6.389, 6.873, 9.977], [0.189, 9.475, 12.238], [1.891, 4.611, 11.041], [3.795, 1.744, 12.74], [7.228, 0.337, 10.163], [4.228, 0.771, 6.363], [3.615, 0.023, 8.718], [10.025, 6.196, 10.417], [8.544, 1.323, 6.479], [1.654, 8.799, 6.983], [7.317, 7.693, 6.46], [6.32, 3.353, 6.515], [7.669, 4.543, 11.243], [7.148, 3.295, 10.362], [10.498, 6.438, 8.904], [6.642, 5.839, 11.217], [8.975, 4.996, 10.429], [3.289, 8.769, 6.814], [4.272, 9.977, 7.333], [6.73, 8.344, 10.414], [3.014, 3.302, 14.86], [0.125, 3.092, 14.7], [1.027, 1.058, 6.194], [5.806, 3.009, 9.533], [3.034, 5.487, 8.38], [4.88, 1.94, 10.324], [7.544, 6.204, 7.103], [9.406, 7.56, 11.01], [8.376, 9.32, 8.343], [5.039, 1.269, 11.799], [10.413, 1.598, 14.03], [3.107, 3.1, 7.489], [0.102, 6.146, 7.325], [7.594, 2.522, 5.931], [7.888, 10.376, 6.063], [0.415, 1.571, 12.457], [9.104, 5.886, 6.796], [1.35, 9.315, 8.525], [3.431, 3.221, 13.278], [9.776, 0.296, 10.252], [0.718, 5.665, 11.362], [2.081, 4.222, 8.025], [1.308, 1.248, 7.8], [0.946, 4.78, 7.017], [2.177, 1.953, 5.416], [2.209, 3.728, 12.36], [8.712, 1.345, 8.124], [6.783, 9.698, 11.238], [7.343, 9.203, 7.063], [6.665, 4.953, 6.523], [4.136, 6.979, 13.42], [1.139, 9.95, 5.936], [5.304, 10.153, 11.751], [4.032, 5.622, 9.593], [8.544, 0.18, 9.247], [5.803, 9.532, 7.455], [6.145, 2.661, 7.994], [0.892, 7.412, 6.675], [7.179, 6.339, 8.682], [7.934, 4.136, 12.762], [1.601, 3.839, 9.598], [0.421, 0.364, 11.39], [2.012, 0.276, 8.911], [4.918, 3.121, 5.678], [3.223, 5.522, 10.964], [10.025, 1.533, 5.834], [1.767, 0.555, 10.485], [9.352, 8.536, 12.301], [5.039, 4.403, 9.468], [3.613, 2.255, 6.189], [4.833, 6.996, 9.564], [7.985, 9.423, 12.31], [2.519, 9.018, 22.742], [9.525, 7.347, 23.872], [0.786, 4.91, 22.264], [0.821, 5.538, 20.183], [9.495, 2.016, 21.715], [1.937, 10.087, 16.086], [9.535, 3.921, 22.77], [4.476, 5.184, 18.36], [4.604, 8.291, 17.499], [7.776, 6.102, 24.0], [9.514, -0.521, 19.302], [7.927, 0.436, 21.438], [6.023, 0.955, 23.447], [0.683, 0.431, 14.838], [5.072, 1.332, 17.564], [6.257, 1.508, 15.383], [2.794, 8.246, 15.677], [6.161, 4.102, 17.943], [4.266, -0.38, 23.279], [7.767, -0.381, 23.291], [6.023, 7.356, 23.866], [5.561, 9.227, 18.972], [4.264, 2.999, 21.204], [7.851, 8.174, 20.288], [2.931, 8.984, 19.912], [4.278, 8.542, 24.582], [5.492, 9.298, 16.041], [9.526, 0.951, 23.463], [1.121, -0.545, 19.721], [4.244, 0.336, 19.314], [7.411, -0.509, 19.687], [4.286, 4.914, 22.263], [3.257, 6.828, 18.18], [2.525, 0.955, 23.445], [8.67, 4.072, 17.671], [2.514, 6.448, 22.066], [6.957, 2.35, 17.195], [4.219, 0.501, 21.466], [3.292, 9.905, 17.642], [3.94, 5.469, 20.244], [2.53, 2.019, 21.652], [6.036, 3.928, 22.76], [3.744, 5.515, 15.413], [0.765, -0.383, 23.29], [6.016, 6.447, 22.06], [4.275, 6.1, 24.003], [8.831, 1.324, 13.931], [0.771, 8.537, 24.591], [0.727, 0.215, 17.684], [7.409, 5.488, 16.782], [7.765, 8.54, 24.591], [6.063, 1.176, 19.866], [2.535, 3.925, 22.761], [0.776, 6.096, 24.009], [7.767, 2.969, 21.317], [7.791, 4.912, 22.262], [0.717, 3.112, 21.093], [7.772, 0.535, 17.908], [2.432, 1.183, 19.723], [6.024, 9.02, 22.73], [7.394, 2.594, 13.906], [0.637, 4.081, 17.496], [10.128, 4.062, 19.227], [9.47, 7.174, 20.087], [5.995, 2.043, 21.724], [2.522, 7.35, 23.871], [9.649, 2.078, 19.411], [3.403, 3.966, 17.151], [0.688, 0.516, 21.444], [9.528, 6.444, 22.064], [9.519, 9.014, 22.745], [2.314, 7.057, 20.06], [3.319, 4.171, 15.853], [4.847, 4.14, 13.254], [8.867, 6.852, 17.746], [6.525, 6.077, 14.957], [10.202, 6.714, 14.804], [5.794, 6.578, 17.578], [0.426, 7.682, 18.462], [5.156, 5.675, 14.058], [0.673, 8.214, 20.773], [9.318, 7.605, 13.629], [10.452, 7.831, 16.15], [3.403, 0.602, 15.271], [2.826, 6.923, 14.602], [9.566, 0.854, 18.05], [6.35, 1.798, 12.516], [4.966, 0.461, 15.995], [9.963, 3.652, 16.271], [1.286, 6.281, 14.164], [8.683, 5.196, 20.144], [9.25, 1.96, 16.643], [10.079, 7.437, 17.432], [9.378, 5.343, 15.51], [7.349, 3.685, 15.656]]}, "run_times": ["melt and quench of 2 cells with the learned potential PET-MAD, 64 runs (167 atoms): 2,628 to 5,734 s each on 4 vCPUs (AMD EPYC, Intel Xeon).", "r²SCAN relaxation, 127 runs (167 atoms): 89 to 947 s each on 16 vCPUs (AMD EPYC, Intel Xeon).", "HSE06 single point, 4 runs (167 atoms): 550 to 1,149 s each on 16 vCPUs (AMD EPYC, Intel Xeon)."]}